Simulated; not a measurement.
{"formula": "YVPd6", "space_group": "P4/mmm", "property": "electric field gradients and quadrupole couplings", "method": {"name": "r²SCAN", "program": "our DFT code", "known_error": "In our tests on 74 crystals, none a known magnet or with a U, 83 quadrupole couplings lay typically 10% from the measured ones, but small ones can be far off, and in four salts with nearly degenerate d orbitals Fe's Mössbauer splittings were mostly 1.6 to 3 times too large."}, "notes": ["The gradients are for atoms at rest. Vzz is the tensor's principal value of largest size. A coupling is the size of eQVzz/h, for the isotope's tabulated quadrupole moment Q (Stone, IAEA, INDC(NDS)-0833, 2021). A site's number counts its element's sites in the structure's order.", "The gradients are those of the magnetic state, whose order, uneven filling of the orbitals or slight distortion can give a site a gradient or an asymmetry that the structure's symmetry forbids. Where it makes a site's atoms differ, the largest is given. An NQR line leaves out the hyperfine field of that order, which would split it.", "The remaining notes are on the crystal's structure and ground state.", "r²SCAN can give a metal moments that are too large, or that the real one lacks, and can choose the wrong order."], "caution": "Some of these results are doubtful; see the notes after them.", "structure": {"cell": {"a": 3.988, "c": 7.972}, "sites": [["Y", "1a", 0, 0, 0], ["V", "1b", 0, 0, 0.5], ["Pd", "1c", 0.5, 0.5, 0], ["Pd", "1d", 0.5, 0.5, 0.5], ["Pd", "4i", 0, 0.5, 0.2676]], "relaxed_in": "r²SCAN", "starting_structure": "a calculated one from the Alexandria database"}, "values": {"sites": {"Y": {"Vzz_1e21_V_per_m2": 0.5, "asymmetry": 0.0}, "V": {"Vzz_1e21_V_per_m2": -2.33, "asymmetry": 0.0, "Vzz_axis": "along c", "isotope": "51V", "quadrupole_coupling_size_MHz": 2.93, "highest_NQR_line_MHz": 0.629}, "Pd1": {"Vzz_1e21_V_per_m2": -11.7, "asymmetry": 0.0, "isotope": "105Pd", "quadrupole_coupling_size_MHz": 187, "highest_NQR_line_MHz": 56.1}, "Pd2": {"Vzz_1e21_V_per_m2": -7.75, "asymmetry": 0.0, "isotope": "105Pd", "quadrupole_coupling_size_MHz": 124, "highest_NQR_line_MHz": 37.1}, "Pd3": {"Vzz_1e21_V_per_m2": -8.38, "asymmetry": 0.04, "isotope": "105Pd", "quadrupole_coupling_size_MHz": 134, "highest_NQR_line_MHz": 40.1}}}, "ground_state": {"method": "r²SCAN", "program": "our DFT code", "energy_above_hull_meV_per_atom": 13, "magnetic_order": "antiferromagnetic"}, "notes_on_the_results": {"notes": ["By Löwdin's projections, V's d orbitals hold 3.65 electrons, and dxy + dx²−y² − (dxz + dyz)/2 − dz² is −0.13, with z along the axis of Vzz. These counts move charge from anions to cations, so they compare only between sites with like neighbours, and to about 0.03 electron. A positive imbalance makes Vzz more positive, but uneven p orbitals, which aren't counted, often outweigh it.", "The gradient at Pd1, Pd2 and Pd3 is what is left of large parts that cancel. In our repeats of gradients over 0.3 × 10²¹ V/m² that passed our other checks, our DFT code's and VASP's sizes differed by over a quarter at 3 of 36 sites of Pd and 12 of 55 of Pt.", "At Y, Pd1, Pd2 and Pd3, a coarser mesh of k-points may change the gradient by up to a quarter, or by 0.04 × 10²¹ V/m² where it is small."]}, "run_times": {"this_property": ["Our DFT code, r²SCAN single point with electric field gradients, 2 runs (16 atoms, spin-polarised): 35 s (392 k-points) and 84 s (800 k-points) on 16 vCPUs (AMD EPYC).", "Our DFT code, r²SCAN single point (16 atoms, 392 k-points, spin-polarised): 81 s on 16 vCPUs (AMD EPYC).", "Together these used 53 vCPU-minutes."]}}